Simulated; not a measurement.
{"formula": "Ba2YbTaO6", "space_group": "Fm-3m", "property": "the electronic and static permittivities, Born charges and optical vibrations at Γ", "method": {"name": "the dielectric response, starting from the crystal as relaxed in r²SCAN", "program": "our DFT code", "run_in": "PBEsol+U", "as_run": ["Perturbation theory here doesn't take r²SCAN with spin, so the crystal was relaxed again in PBEsol+U, with a U of 5.4 eV on Yb. Its cell is then 1.5% smaller, and its gap on the k-mesh is 2.05 eV."], "by_quantity": ["birefringence: PBEsol+U, of the electrons alone, at long wavelengths, on the crystal relaxed again in that, with a U of 5.4 eV on Yb; in size", "electronic permittivity: PBEsol+U, on the crystal relaxed again in that, with a U of 5.4 eV on Yb", "refractive index: PBEsol+U, of the electrons alone, at long wavelengths, on the crystal relaxed again in that, with a U of 5.4 eV on Yb"], "in_general": "Perturbation theory gives the electronic permittivity and Born charges, without dispersion corrections. Where it can't take the ground state's functional, the crystal is relaxed in another. Harmonic vibrations give the ions' part. Against measurements, r²SCAN's electronic permittivity was typically 5% off (HSE06's 2%), at worst 31% high or 66% low, and the top frequency 3%. Across 120 crystals, r²SCAN's static permittivity was typically 4% off below 20, and 21% above. Our DFT code gives the electrons' response and force constants. A repeat uses VASP. Our own scripts take slopes where VASP gives only forces or Berry phases, impose symmetry and sum rules, find the modes, and apply Gonze and Lee's formulas.", "caveats": ["In our tests on other crystals, without a U, PBEsol's electronic permittivity was typically 10% above measurement, and more at narrow gaps."]}, "notes": ["Our DFT code calculated the response to a field and the vibrations at Γ by perturbation theory in PBEsol+U, for the relaxed crystal, in its magnetic order and averaged over that order's domains."], "caution": "Some of these results are doubtful; see the notes after them.", "values": {"electronic_permittivity": 4.8, "static_permittivity": null, "refractive_index": 2.19, "birefringence": 0, "lowest_optical_vibration_at_Γ_in_cm⁻¹": -79, "highest_vibration_at_Γ_without_the_longitudinal_shift_in_cm⁻¹": 822, "highest_vibration_at_Γ_with_the_longitudinal_shift_in_cm⁻¹": 822}, "structure": {"cell": {"a": 8.399}, "sites": [["Ba", "8c", 0.25, 0.25, 0.25], ["Yb", "4a", 0, 0, 0], ["Ta", "4b", 0.5, 0.5, 0.5], ["O", "24e", 0.2626, 0, 0]], "relaxed_in": "r²SCAN", "starting_structure": "a measured one from the Crystallography Open Database"}, "notes_on_the_results": {"notes": ["Perturbation theory here doesn't take r²SCAN with spin, so the crystal was relaxed again in PBEsol+U, with a U of 5.4 eV on Yb. Its cell is then 1.5% smaller, and its gap on the k-mesh is 2.05 eV. In our tests on other crystals, without a U, PBEsol's electronic permittivity was typically 10% above measurement, and more at narrow gaps.", "Electronic permittivity ε∞, with the ions held: 4.80. Well below the gap and above the vibrations, the mean gives a refractive index of 2.190.", "Born charges in e, as means over directions: Ba +2.79, Yb +4.66, Ta +6.76, O −2.83 (principal values −4.57, −1.96 and −1.96).", "The static permittivity is too unsure to count as a result. A vibration at Γ is imaginary, at 79i cm⁻¹, so in PBEsol+U the crystal would distort, unless zero-point motion or heat holds it. The ions' response holds only at a minimum. Moving the atoms along the vibration at 79i cm⁻¹ would lower the space group to I4/m, R-3 or C2/m, or further, depending on how its components are combined. As calculated, the static permittivity would be 50.3.", "Optical vibrations at Γ, without the longitudinal shift, in cm⁻¹: 79i (×3), 87* (×3), 93 (×3), 169* (×3), 179 (×3), 236* (×3), 368 (×3), 542* (×3), 584 (×2), 822. Those marked * are infrared-active. The lowest one's kinetic energy is 100% O, and the highest one's 100% O. With the field that a long polar wave brings, the polar vibrations reach 693 cm⁻¹ at most, so the highest frequency is still the 822 of one that isn't polar."], "on_the_method": {"caveats": ["The static permittivity is too unsure to count as a result. A vibration at Γ is imaginary, at 79i cm⁻¹, so in PBEsol+U the crystal would distort, unless zero-point motion or heat holds it."]}}, "run_times": {"this_calculation": ["Our DFT code, PBEsol+U single point, 5 runs (10 atoms, spin-polarised): from 8 s (50 k-points, light settings) to 41 s (4×4×4 k-mesh) on 4 vCPUs (Intel Xeon), summing to 92 s.", "Our DFT code, PBEsol+U search for the lowest filling of the orbitals, 2 runs (10 atoms, 16 k-points, spin-polarised, light settings): 4 to 20 s each on 4 vCPUs (Intel Xeon).", "Our DFT code, PBEsol+U relaxation (10 atoms, 4×4×4 k-mesh, spin-polarised, 8 steps): 63 s on 4 vCPUs (Intel Xeon).", "Our DFT code, PBEsol+U relaxation (10 atoms, 7×7×7 k-mesh, spin-polarised, 2 steps): 10 s on 16 vCPUs (AMD EPYC).", "Our DFT code, PBEsol+U single point with band energies, 2 runs (10 atoms, 7×7×7 k-mesh, spin-polarised): 63 s (bands at 24 k-points) and 66 s (bands at 61 k-points) on 4 vCPUs (Intel Xeon).", "Our DFT code, PBEsol+U DFPT Γ-point phonons, permittivity and Born charges with their ground state (10 atoms, 5×5×5 k-mesh, 6×6×6 k-mesh for the field's response in a reduced basis, spin-polarised): 2.3 min on 16 vCPUs (Intel Xeon).", "Together these used 61 vCPU-minutes."]}}